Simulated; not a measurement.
{"formula": "Li2PtBr6", "space_group": "P-31m", "property": "orbital make-up of the electronic states", "method": {"name": "r²SCAN+rVV10, with Löwdin's projections of the states", "program": "our DFT code", "known_error": "In our tests on 61 crystals, our DFT code and VASP agreed within 0.05 eV on a centre and 1 point on a share nine times in ten, but another choice of orbitals often changes a share by 10 to 60% of itself, and typically moves a centre by 0.1 eV, or by 0.3 for an early metal's d and 0.7 for a metal's p."}, "notes": ["Our DFT code projects the states on free atoms' orbitals, made orthogonal by Löwdin's method, and our own script averages over energy, so counts and shares are approximate.", "A shell's centre is the mean energy of the middle 80% of its filled states, over all its element's atoms, and its marks are the means around their 10% and 90% points. Its count includes its share of the bonds, so a formally empty shell has one too.", "Energies are from the valence-band top, and states are counted down to −12 eV, or −17 for Br 4p. A shell may have gaps between its marks, so its centre is a mean and needn't be a level. Weight in a distant band can pull a mark far out, and the centre too.", "The shares of the highest filled and the lowest empty state are means over any states that are degenerate with them. Those within 0.3 eV can differ, since a flatter band nearby can outweigh that state.", "The rest of the states lies in shells that aren't named, such as most elements' outer s, or in no orbital, as between the atoms. Most metals' empty p shells aren't projected on, so their neighbours' counts and shares take in part of that weight.", "These states are calculated without spin–orbit coupling, which would split Br 4p and Pt 5d.", "The remaining notes are on the crystal's structure and ground state.", "In our tests on compounds of Rh, Ir, Pd, Pt or Au with oxygen or a halogen, the gap in r²SCAN+rVV10 was typically 30 to 50% narrower than HSE06's, which may itself be too wide."], "structure": {"cell": {"a": 6.504, "c": 6.27}, "sites": [["Li", "2c", "1/3", "2/3", 0], ["Pt", "1a", 0, 0, 0], ["Br", "6k", 0.3109, 0, 0.2313]], "relaxed_in": "r²SCAN+rVV10", "starting_structure": "a calculated one, made by putting other elements into a structure from the Materials Project or the Crystallography Open Database and relaxing it with the learned potential PET-OMat"}, "values": {"filled_shells": {"Pt 5d": {"electrons_per_atom": 8.3, "centre_eV": -3.39, "lower_mark_eV": -4.6, "upper_mark_eV": -0.6}, "Br 4p": {"electrons_per_atom": 5.4, "centre_eV": -1.74, "lower_mark_eV": -4.3, "upper_mark_eV": -0.3}}, "shares_within_0.3_eV_of_the_valence_band_top_percent": {"Br 4p": 86, "Pt 5d": 13, "the rest": 1}, "shares_within_0.3_eV_of_the_conduction_band_bottom_percent": {"Br 4p": 61, "Pt 5d": 35, "the rest": 4}, "shares_of_the_highest_filled_state_percent": {"Br 4p": 83, "Pt 5d": 16, "the rest": 1}, "shares_of_the_lowest_empty_state_percent": {"Br 4p": 60, "Pt 5d": 36, "the rest": 4}}, "ground_state": {"method": "r²SCAN+rVV10", "program": "our DFT code", "energy_above_hull_meV_per_atom": 0, "magnetic_order": "none"}, "run_times": {"this_property": ["Our DFT code, r²SCAN+rVV10 single point with density of states (9 atoms, 100 k-points, 900-point k-mesh for the density of states): 8 s on 16 vCPUs (AMD EPYC)."]}}